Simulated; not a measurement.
{"formula": "Hf2NiPt9", "space_group": "P4/mmm", "property": "magnetocrystalline anisotropy and orbital moments", "method": {"name": "r²SCAN with spin–orbit coupling, by second variation with a local stand-in for r²SCAN's exchange–correlation kernel in the spins' response", "program": "dft", "known_error": "On 20 ferromagnetic metals in our tests, given their measured structures and orders, it had the measured easy direction for 15 and the anisotropy constant within a factor of two for 10, but another order can reverse its sign."}, "notes": ["In the calculated order, spins are opposed in half of the Ni–Ni pairs at 3.96 Å and in all at 5.61 Å. The real crystal's pattern can be another.", "Orbital moments are means over a site's atoms, within atomic spheres, in second variation, and positive where parallel to the atom's spin.", "With so heavy an element, second variation can be a third off a self-consistent result.", "The finest k-mesh has 4,050 points, with 203 empty bands and a smearing of 0.1 eV.", "The anisotropy is for 0 K, and includes the dipolar energy. We haven't tested the orbital moments against measurements.", "The remaining notes are on the crystal's structure and ground state.", "r²SCAN can give a metal moments that are too large, or that the real one lacks, and can choose the wrong order."], "values": {"anisotropy_constant_MJ_per_m3": 0.12, "anisotropy_energy_meV_per_magnetic_atom": 0.14, "easy_axis": "b", "hard_axis": "c", "direction_is_clear_of_the_k_point_error": false, "orbital_moments_μB": {"spins along b": {"Ni": 0.05}, "spins along a": {"Ni": 0.071}}}, "structure": {"cell": {"a": 3.964, "c": 11.879}, "sites": [["Hf", "2g", 0, 0, 0.3258], ["Ni", "1a", 0, 0, 0], ["Pt", "1c", 0.5, 0.5, 0], ["Pt", "2e", 0, 0.5, 0.5], ["Pt", "2h", 0.5, 0.5, 0.3315], ["Pt", "4i", 0, 0.5, 0.1622]], "relaxed_in": "r²SCAN", "starting_structure": "a calculated one from the Alexandria database"}, "ground_state": {"method": "r²SCAN", "program": "dft", "energy_above_hull_meV_per_atom": 9, "magnetic_order": "antiferromagnetic"}, "notes_on_the_results": {"notes": ["Spin–orbit coupling is added to the collinear state by second variation. In r²SCAN the spin moments within atomic spheres are Ni ±1.35 μB.", "The easiest direction comes out as b. Spins along a cost 0.142 meV per magnetic atom more, and along c, the hardest, 0.150. The barrier between the first two is K = 0.122 MJ/m³, to within about 0.173 from the k-points and their smearing. K is too near its error, so which direction is easier isn't settled. The order has less symmetry than the crystal, and this is for the domain whose spins are reversed by the shortest step along b and kept by that along a.", "In meV per magnetic atom, the energy along a less that along b is made of +0.153 from spin–orbit coupling in second variation and −0.011 from the dipolar fields of every atom's moment (without a sample's shape). Half the change in each element's spin–orbit energy is Hf −0.005, Ni +0.037, Pt +0.152. That splits what two elements cause together equally between them, and would add up to the first part if second order were exact."]}, "run_times": {"this_property": ["r²SCAN single point with force-theorem magnetic anisotropy, with its SCF unconverged, 2 runs (24 atoms, 150 k-points, spin-polarised): 3.3 min and 3.8 min (1,200-point k-mesh for the non-self-consistent bands) on 16 vCPUs (AMD EPYC).", "r²SCAN single point with force-theorem magnetic anisotropy, 3 runs (24 atoms, 150 k-points, spin-polarised): from 20 min to 36 min (4,050-point k-mesh for the non-self-consistent bands) on 32 vCPUs (Intel Xeon), summing to 80 min.", "pymatgen, Ewald sums of magnetic dipoles: 1 s on 4 vCPUs (Intel Xeon).", "Together these used 44 vCPU-hours."]}}